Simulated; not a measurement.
{"formula": "YbOBr", "space_group": "P4/nmm", "property": "one free layer's structure and bands, and the energy to peel it off the crystal", "method": {"name": "r²SCAN+rVV10, with HSE06 for the gap that is marked so", "program": "dft", "known_error": "Layers with moments or a Hubbard U are all but untested against measurement, and in our tests of r²SCAN+rVV10 on others its exfoliation energies lay within the wide scatter of measurements for three crystals and 35% under the one measurement for a fourth, the gaps of 11 monolayers were on average a fifth narrower than tunnelling spectra give on a substrate (which itself narrows them), and the ionisation energies of three dichalcogenides were within 0.15 eV of the usual values on a substrate, so that with the narrow gaps their affinities came out 0.4 to 0.6 eV too large, while wide-gap BN's ionisation energy was 1.5 eV too small. Those tests were all without HSE06."}, "notes": ["The f electrons may fill other orbitals in each run in HSE06 or with spin–orbit coupling, which isn't checked, so those gaps are less sure.", "The layer's other figures leave out spin–orbit coupling.", "The free layer keeps the order of spins that it has within the crystal, and no other was tried.", "With f moments and little or no gap, the free layer can settle with other f orbitals filled than the crystal has, which isn't checked directly, and which probably made an exfoliation energy about 75% too large in one test.", "The shortest contact between the crystal's layers is Br–Br.", "The layer was relaxed with about 14 Å of vacuum between its images, keeping its symmetry, and wasn't tested for distortions or unstable vibrations. Its cell is converged to about 0.3% by its stress, with any steps made between relaxations in fixed cells.", "The space group and the ground state are the bulk crystal's, as are the sizes of the errors in the later notes, though their warnings about the method hold for the layer too.", "The remaining notes are on the crystal's structure and ground state.", "r²SCAN binds trivalent Yb too weakly, by about 0.6 eV for each Yb atom beyond its usual error, and divalent YbCl₂ by 0.4, in our tests against measurement. It also puts Yb's filled 4f levels too high, which narrows the gap of a compound of divalent Yb or closes it.", "The ground state's two gaps alone don't show whether spin–orbit coupling has inverted the bands.", "Beside the open 4f shell of trivalent Ce, Eu or Yb, the gap in r²SCAN+rVV10 usually opens at the 4f levels, and was 4 to 8 times too narrow in our tests on five oxides.", "r²SCAN+rVV10 can choose the wrong magnetic order, or give one to a crystal that really has none."], "caution": "Some of these results are doubtful; see the notes after them.", "structure": {"free_layer": {"layer_group_in_its_standard_setting": "p4/nmm", "cell": {"a": 3.737, "b": 3.737, "gamma": 90.0}, "columns": ["element", "x", "y", "height_Å", "moment_within_its_sphere_μB"], "atoms": [["Yb", 0.5, 0.5, -1.136, 0.91], ["Yb", 0.0, 0.0, 1.136, 0.91], ["O", 0.0, 0.5, 0.0, 0.07], ["O", 0.5, 0.0, 0.0, 0.07], ["Br", 0.0, 0.0, -2.778, 0.01], ["Br", 0.5, 0.5, 2.778, 0.01]], "relaxed_in": "r²SCAN+rVV10"}, "bulk_crystal": {"origin_choice": 2, "cell": {"a": 3.746, "c": 8.318}, "sites": [["Yb", "2c", 0.25, 0.25, 0.1362], ["O", "2a", 0.75, 0.25, 0], ["Br", "2c", 0.25, 0.25, 0.6687]], "relaxed_in": "r²SCAN+rVV10", "starting_structure": "a measured one from the Crystallography Open Database"}}, "values": {"exfoliation_energy_meV_per_Å2": 17.6, "exfoliation_energy_meV_per_atom": 41, "layer_band_gap_eV": 0.3, "layer_gap_is_direct": true, "layer_valence_top_at": "Γ", "layer_conduction_bottom_at": "Γ", "layer_band_gap_hse06_eV": 3.79, "layer_band_gap_with_spin_orbit_eV": 0.2, "layer_ionisation_energy_eV": 7.13, "layer_electron_affinity_eV": 6.84, "layer_magnetic_order": "ferromagnetic", "layer_net_moment_μB_per_formula_unit": 1.0, "layer_thickness_between_outermost_nuclei_Å": 5.56, "layer_strain_when_freed_percent": -0.3, "layer_spacing_in_the_crystal_Å": 8.32, "shortest_contact_between_layers_Å": 3.86}, "ground_state": {"method": "r²SCAN+rVV10", "program": "dft", "energy_above_hull_meV_per_atom": 5, "magnetic_order": "ferromagnetic", "kind_of_order_is_decided_in_this_method": false}, "notes_on_the_results": {"notes": ["Where the edges lie is less sure than the gap, since other valleys may come close.", "In HSE06, by the DFT code, at the same positions and without spin–orbit coupling, the layer's gap is 3.79 eV. The crystal's gap in HSE06 is 3.61 eV.", "In the DFT code's r²SCAN+rVV10, the layer's gap is 0.20 eV with spin–orbit coupling and 0.30 eV without. The gaps alone don't show whether it has inverted the bands. The run with the coupling was started with the spins along the layer's normal.", "The remaining notes are on the crystal's structure and ground state.", "The crystal lies 5 meV per atom above another structure of this formula, one built by analogy with a form of YbOCl, in space group R-3m.", "The magnetic order is undecided, since the lowest states are too close to rank with confidence."]}, "run_times": {"this_property": ["r²SCAN+rVV10 single point, 3 runs (6 atoms, spin-polarised): from 27 s (81 k-points, cell with vacuum) to 36 s (405 k-points) on 4 vCPUs (AMD EPYC), summing to 91 s.", "r²SCAN+rVV10 single point (6 atoms, 405 k-points, spin-polarised): 30 s on 16 vCPUs (AMD EPYC).", "r²SCAN+rVV10 relaxation in a fixed cell, 3 runs (6 atoms, 81 k-points, spin-polarised, cell with vacuum, 3 steps): 20 to 38 s each on 16 vCPUs (AMD EPYC), summing to 85 s.", "r²SCAN+rVV10 single point with band energies, 2 runs (6 atoms, 81 k-points, bands at 62 k-points, spin-polarised, cell with vacuum): 14 to 16 s each on 16 vCPUs (AMD EPYC).", "r²SCAN+rVV10 single point with band energies, 3 runs (6 atoms, spin-polarised): from 25 s (50 k-points, bands at 14 k-points) to 28 s (81 k-points, bands at 8 k-points, cell with vacuum) on 4 vCPUs (AMD EPYC), summing to 79 s.", "HSE06 single point, 2 runs (6 atoms, spin-polarised): 29 s (64 k-points) and 79 s (36 k-points) on 16 vCPUs (AMD EPYC).", "r²SCAN+rVV10+SOC single point with band energies, 2 runs (6 atoms, 50 k-points): 43 s (bands at 14 k-points) and 2.5 min (with a search for the band edges over many further k-points) on 16 vCPUs (AMD EPYC).", "Together these used 2.2 vCPU-hours."]}}